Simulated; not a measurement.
{"fragment": "Zr(CH3CH(CH2)CH3)I3", "formula": "ZrC4H9I3", "abbreviations": {"CH3CH(CH2)CH3": "isobutyl, C4H9"}, "face": "D0₂₃-ZrAl₃(110)", "about": "Part of a network of reactions for the thermal atomic layer deposition of ZrAl3 on itself. The slab was cut from the crystal at rev-vdW-DF2's lattice (a = 4.007, c = 17.296 Å), and is 8.6 Å thick, with its lowest 57% of atoms held and Al outermost. In rev-vdW-DF2 it had the lowest surface energy of 26 endings of 5 low-index faces that aren't polar, each in its smallest cell, at chemical potentials midway between those of the film's equilibria with its two neighbouring solids. In rev-vdW-DF2's tests of this slab with Cl, CO and an adatom, a finer k-mesh than the energies' moved an energy of adsorption by up to 0.03 eV (1.9%), a wider cell (where the site was the same) by 0.01 eV (0.7%), and more held layers by 0.05 eV (3.6%), where the percentages are of those energies' mean size. The film is taken to be this form of the crystal, though it may grow in another, or be amorphous.", "method": "Plane-wave PAW DFT. rev-vdW-DF2 made the structures and vibrations, from starts that learned potentials proposed, and r²SCAN+rVV10, optB88-vdW and RPBE are single points on those structures. optB88-vdW is close kin to rev-vdW-DF2, so their agreement shows little, and RPBE has no dispersion, so it binds large fragments too weakly. A star marks what is adsorbed. Each fragment is alone in its cell on a clean face, where a film that grows is crowded and rough. Energies are electronic, with no zero-point energy unless they say so. The slab is Al66Zr18, with its lowest 48 atoms held, in a cell of 1.47 nm² by 27.5 Å, with a dipole correction. Its k-mesh is 2×2 shifted for structures and 3×3 shifted for energies, which are extrapolated from a Gaussian smearing of 0.2 eV. Each energy had a search for lower electronic states. rev-vdW-DF2's also tested for a magnet, and the other methods have spin only where it found one. Free molecules and solids were relaxed in rev-vdW-DF2 too, in cells and meshes of their own, and each method has one cutoff for them and the slab. Atoms count as bonded within 1.22 times the sum of their covalent radii plus 0.1 Å, and hollows of different stacking aren't told apart. Wavenumbers are with the slab held still, so by the reduced mass the stretch of a bond to one of its atoms is too low, by up to about half where that atom is much the lighter.", "search": "The learned potential PET-MAD relaxed 112 starts, which were made by docking it at random sites. It then tried 96 changes to the lowest. Another learned potential relaxed 144 more starts. DFT relaxed 5 of the proposed structures.", "known_errors": ["Against 9 binding energies of H, O and small molecules on Ru, Rh and Ir, derived from measurements, the mean absolute error was 0.33 eV (29% of the mean size) in rev-vdW-DF2, 0.49 (43%) in r²SCAN+rVV10, 0.33 (29%) in optB88-vdW and 0.29 (25%) in RPBE. In rev-vdW-DF2, all of them were too strong. RPBE's error is mostly that of NH₃ and two alkanes, which it binds too weakly or not at all. In rev-vdW-DF2, 7 differences between them of over 0.2 eV (0.61 on average) were 25% off, and 100% had the right sign. So rev-vdW-DF2 missed our pass mark (0.2 eV and 25%, with differences under 50% off and 85% right in sign). Trends between faces are barely tested. No measured case had a halogen, a precursor or a large ligand, or was on Mo or a compound.", "In all 26 whole reactions that were checked against tabulated enthalpies (of metal halides, carbonyls and RuO₄), all four methods put the way from the gaseous precursor to the film too far uphill, by a mean 1.6 to 1.9 eV a molecule (47% to 57% of the mean size). Their spread doesn't show this error, and how it's shared among the steps is unknown.", "A random 75 early fragments were searched again, about three times as hard and from another seed. In rev-vdW-DF2 that found a state over 0.1 eV lower (3% of a mean formation energy) in 6 of them, by at most 0.8 eV. The larger ones among them had had about 50 to 65 starts on PET-MAD, where later ones have 112."], "first_starts_that_became_something_else_on_PET-MAD": {"Zr(CH3CH(CH2)CH3)I2* + I*": 6}, "formation_energy_eV": {"reaction": "Zr(solid) + 4 CH4(g) + 3 HI(g) → Zr(CH3CH(CH2)CH3)I3* + 5 H2(g)", "rev-vdW-DF2": -3.95, "r²SCAN+rVV10": -4.09, "optB88-vdW": -4.17, "RPBE": -1.5, "range": "2.67 eV, 78% of their mean size (0.22 eV without RPBE)", "signs": "agree"}, "in_rev-vdW-DF2": {"bonded": "Zr to 4 Al and 1 Zr; C to 1 Al; I to 1 Al (×3)", "bonds_to_the_slab_Å": {"Zr1–Al(s)": [2.91, 3.11, 3.17, 3.22], "Zr1–Zr(s)": [3.02], "C2–Al(s)": [2.2], "I15–Al(s)": [2.85], "I16–Al(s)": [2.74], "I17–Al(s)": [2.79]}, "own_bonds_Å": {"Zr1–C2": 2.48, "Zr1–H3": 2.21, "C2–C5": 1.55, "C5–C7": 1.52, "C5–C11": 1.53, "Zr1–I15": 2.88, "Zr1–I16": 3.02, "Zr1–I17": 2.97}, "bader_charge_e": -1.32, "bader_charges_e": {"Zr1": 1.3, "C2": -0.69, "C5": 0.07, "C7": 0.01, "C11": 0.02, "I15": -0.6, "I16": -0.65, "I17": -0.63}, "work_function_eV": {"clean": 4.21, "with_it": 4.1}, "d_band_centre_of_the_bonded_atoms_when_clean_eV": 1.24, "largest_move_of_a_slab_atom_Å": 0.25, "poses_and_their_eV_above_it_on_the_structures_mesh": [["Zr to 4 Al and 1 Zr; C to 1 Al; I to 1 Al (×3)", 0.0], ["Zr to 4 Al and 1 Zr; C to 1 Al; I to 1 Al (×3)", 0.02], ["Zr to 4 Al and 1 Zr; C to 1 Al; I to 1 Al (×3)", 0.05], ["Zr to 5 Al; C to 1 Al; I to 1 Al (×3)", 0.21], ["Zr to 5 Al; C to 1 Al; I to 1 Al (×3)", 0.24]], "structure_Å": "Zr1 0.00 0.00 1.58; C2 -2.43 -0.01 2.10; H3 -1.72 0.18 2.96; H4 -2.59 -1.10 2.10; C5 -3.74 0.66 2.58; H6 -4.46 0.64 1.74; C7 -3.56 2.12 2.99; H8 -4.53 2.56 3.26; H9 -2.89 2.22 3.85; H10 -3.14 2.72 2.17; C11 -4.36 -0.15 3.72; H12 -5.31 0.29 4.05; H13 -4.56 -1.19 3.41; H14 -3.69 -0.19 4.60; I15 0.10 2.70 2.58; I16 2.79 -0.13 2.72; I17 -0.08 -2.78 2.62; Zr(s) 0.27 -0.13 -1.43; Al(s) 2.75 -0.64 0.04; Al(s) 0.82 -2.61 -0.02; Al(s) -2.37 0.39 -0.06; Al(s) -0.31 2.51 -0.24"}, "run_times": ["a search for a fragment's poses with the learned potential PET-MAD (101 atoms): 752 s on 16 vCPUs (AMD EPYC).", "relaxations with a learned potential, and not DFT (101 atoms): 12 s on one shared H100.", "rev-vdW-DF2 relaxation of a slab, 6 runs (84 to 101 atoms): 34 to 650 s each on 16 vCPUs (AMD EPYC, Intel Xeon).", "rev-vdW-DF2 single point on a slab, with a search for lower electronic states, 3 runs (84 to 101 atoms): 20 to 376 s each on 16 vCPUs (AMD EPYC, Intel Xeon).", "r²SCAN+rVV10 single point on a slab, with a search for lower electronic states, 2 runs (84 to 101 atoms): 112 to 226 s each on 16 vCPUs (AMD EPYC, Intel Xeon).", "optB88-vdW single point on a slab, with a search for lower electronic states, 2 runs (84 to 101 atoms): 52 to 71 s each on 16 vCPUs (AMD EPYC).", "RPBE single point on a slab, with a search for lower electronic states, 2 runs (84 to 101 atoms): 30 to 91 s each on 16 vCPUs (AMD EPYC, Intel Xeon).", "rev-vdW-DF2 force constants of an adsorbate by finite differences in the DFT code, 3 runs (101 atoms): 505 to 617 s each on 16 vCPUs (AMD EPYC)."]}